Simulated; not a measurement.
{"formula": "Nb5Ga4", "space_group": "P6_3/mcm", "property": "plasma frequency and Fermi velocity", "method": {"name": "r²SCAN", "program": "The DFT code and BoltzTraP2 26.3.1", "known_error": "In our tests on 28 metals, its plasma frequencies missed the measured ones by 13% in the median and were mostly too high, most of all in the magnets Fe and FeSn, at 1.7 and 2.6 times the measured."}, "notes": ["BoltzTraP2 interpolated the bands from 2700 irreducible k-points. The sums over the Fermi surface are at 300 K, without spin–orbit coupling. The plasma frequency is Drude's, unscreened. All electrons are taken to have one mean free path λ, which isn't calculated. Correlations that make electrons heavier are left out."], "values": {"plasma_frequency_eV": 2.64, "rms_fermi_velocity_1e5_m_per_s": 3.46, "resistivity_times_mean_free_path_1e-16_ohm_m2": 26.3, "lowest_plasma_frequency_eV": 2.43, "highest_plasma_frequency_eV": 3.0, "resistivity_times_mean_free_path_along_best_axis_1e-16_ohm_m2": 22.9, "resistivity_times_mean_free_path_along_worst_axis_1e-16_ohm_m2": 28.4}, "structure": {"cell": {"a": 7.956, "c": 5.441}, "sites": [["Nb", "4d", "1/3", "2/3", 0], ["Nb", "6g", 0.2794, 0, 0.25], ["Ga", "2b", 0, 0, 0], ["Ga", "6g", 0.6153, 0, 0.25]], "relaxed_in": "r²SCAN", "starting_structure": "a measured one from the Crystallography Open Database"}, "ground_state": {"method": "r²SCAN", "program": "dft", "energy_above_hull_meV_per_atom": 16, "magnetic_order": "none"}, "notes_on_the_results": {"notes": ["The plasma frequency is 2.43 eV in the ab plane and 3.00 along c, with a root mean square of 2.64.", "The resistivity times λ is 28.4 × 10⁻¹⁶ Ω m² in the ab plane and 22.9 along c, with a harmonic mean of 26.3."]}, "run_times": {"this_property": ["r²SCAN single point with band energies, 13 runs (18 atoms, 175 k-points): from 8 s (bands at 35 k-points) to 64 s (bands at 900 k-points) on 16 vCPUs, summing to 8.0 min.", "BoltzTraP2, band interpolation and Boltzmann transport, 6 runs (18 atoms, 8 bands): from 3 s (35 irreducible k-points) to 64 s (2,700 irreducible k-points) on 4 vCPUs (Intel Xeon), summing to 90 s.", "Together these used 2.2 vCPU-hours."]}}